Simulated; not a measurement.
{"formula": "TmAu2", "space_group": "I4/mmm", "property": "relaxed structure and ground state", "method": {"name": "LAK", "program": "VASP 6.6.1", "in_general": "The crystal is relaxed with density functional theory in VASP, a plane-wave PAW code, using LAK, a meta-GGA functional, with spin. DFT starts from a learned potential's guess (PET-MAD or PET-OMat) where that lies near the starting structure, and from the starting structure too where the guess goes far. A few collinear magnetic orders are tried wherever a moment survives, and the relaxation keeps the starting symmetry unless such an order lowers it. All this is at 0 K, for perfectly ordered crystals, without zero-point energy, spin–orbit coupling, a Hubbard U or long-range dispersion forces. VASP gives the energies, forces and stresses, and our own optimiser moves the atoms and the cell, with the stress corrected for the finite cutoff.", "caveats": ["Holding 4f in the core can leave false steps in formation energy against La and Lu, which keep it in the valence. We haven't measured them in LAK. A frozen 4f shell overstates the lanthanides' contraction. In our r²SCAN tests against measured cells, insulators' volumes were typically 2% too large with Pr or Nd and 1 to 2% too small with Dy to Tm, against 0.5% too large with Y, La or Lu.", "Our PAW files hold the 4f electrons of Tm in the core, as those of a trivalent ion, so its 4f moments and levels are left out unless a method treats that shell by name."]}, "notes": ["Tm is calculated as trivalent, with its 4f electrons held in the core, so their moment and levels are left out.", "Holding 4f in the core can leave false steps in formation energy against La and Lu, which keep it in the valence. We haven't measured them in LAK. A frozen 4f shell overstates the lanthanides' contraction. In our r²SCAN tests against measured cells, insulators' volumes were typically 2% too large with Pr or Nd and 1 to 2% too small with Dy to Tm, against 0.5% too large with Y, La or Lu."], "structure": {"cell": {"a": 3.743, "c": 9.132}, "sites": [["Tm", "2a", 0, 0, 0], ["Au", "4e", 0, 0, 0.3379]], "relaxed_in": "LAK", "starting_structure": "a measured one from the Crystallography Open Database", "before_relaxation": {"space_group": "I4/mmm", "cell": {"a": 3.644, "c": 8.896}, "sites": [["Tm", "2a", 0, 0, 0], ["Au", "4e", 0, 0, 0.333]]}}, "values": {"volume_Å3_per_atom": 21.33, "density_g_per_cm3": 14.61, "formation_energy_eV_per_atom": -0.873, "band_gap_eV": 0.0, "magnetic_order_without_4f_moments": "none"}, "measured": ["Measured at an unlisted temperature: a = 3.644 Å and c = 8.896 Å (Atoji, The Journal of Chemical Physics, 1970; COD 1510472). The relaxed volume is 8.3% larger. In the measured cell, the relaxed fractional coordinates put every atom within 0.05 Å of its measured place."], "notes_on_the_results": {"notes": ["Relaxed TmAu₂: space group I4/mmm, 3 atoms in the primitive cell, 21.33 Å³ per atom, 14.61 g/cm³", "Neighbours: Tm has 10 Au (8 at 3.03 and 2 at 3.09 Å). Au has 5 Au (1 at 2.96 and 4 at 3.10 Å) and 5 Tm (4 at 3.03 and 1 at 3.09 Å). The shortest Tm–Tm distance is 3.74 Å.", "Formation energy: −0.873 eV per atom, from hcp Tm (space group P6_3/mmc, with weak ferromagnetic 5d moments in LAK) and fcc Au (space group Fm-3m).", "Magnetism: no moments. No lower state came from starting with parallel spins. Tm's 4f moment is left out, since its 4f electrons are held in the core.", "Band gap (LAK): none, so it is a metal. The density of states at the Fermi level, averaged over about 0.1 eV, is 0.34 per eV per atom."]}, "run_times": {"this_calculation": ["VASP, LAK single point, 3 runs (3 atoms, light settings): from 37 s (400 k-points) to 52 s (400 k-points, spin-polarised) on 4 vCPUs (Intel Xeon), summing to 2.3 min.", "The learned potential PET-OMat, finite-difference Hessian to precondition DFT's relaxation, 2 runs (3 atoms): 7 to 10 s each on 4 vCPUs (AMD EPYC).", "VASP, LAK relaxation (3 atoms, 400 k-points, 4 steps): 3.5 min on 4 vCPUs (Intel Xeon).", "VASP, LAK relaxation (3 atoms, 1,600 k-points, 3 steps): 2.2 min on 16 vCPUs (Intel Xeon).", "VASP, LAK single point with band energies (3 atoms, 864 k-points, bands at 153 k-points): 2.8 min on 4 vCPUs (Intel Xeon).", "Together these used 71 vCPU-minutes."]}}